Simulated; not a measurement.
{"formula": "Ti5Al2C3", "space_group": "R-3m", "property": "electric field gradients and quadrupole couplings", "method": {"name": "r²SCAN", "program": "dft", "known_error": "In our tests on 74 crystals, 83 quadrupole couplings of various elements lay typically 10% from the measured ones, and within 25% four times in five, though small ones can be far off."}, "notes": ["The gradients are for atoms at rest. Vzz is the tensor's principal value of largest size. A coupling is the size of eQVzz/h, for the isotope's tabulated quadrupole moment Q (Stone, IAEA, INDC(NDS)-0833, 2021). A site's number counts its element's sites in the structure's order."], "structure": {"cell": {"a": 3.064, "c": 48.531}, "sites": [["Ti", "3a", 0, 0, 0], ["Ti", "6c", 0, 0, 0.1903], ["Ti", "6c", 0, 0, 0.2845], ["Al", "6c", 0, 0, 0.0961], ["C", "3b", 0, 0, 0.5], ["C", "6c", 0, 0, 0.36]], "relaxed_in": "r²SCAN", "starting_structure": "a calculated one from the Materials Project"}, "values": {"sites": {"Ti1": {"Vzz_1e21_V_per_m2": -0.36, "asymmetry": 0.0, "isotope": "49Ti", "quadrupole_coupling_size_MHz": 2.18, "highest_NQR_line_MHz": 0.467}, "Ti2": {"Vzz_1e21_V_per_m2": 2.32, "asymmetry": 0.0, "isotope": "49Ti", "quadrupole_coupling_size_MHz": 13.9, "highest_NQR_line_MHz": 2.97}, "Ti3": {"Vzz_1e21_V_per_m2": 2.79, "asymmetry": 0.0, "isotope": "49Ti", "quadrupole_coupling_size_MHz": 16.6, "highest_NQR_line_MHz": 3.57}, "Al": {"Vzz_1e21_V_per_m2": -4.44, "asymmetry": 0.0, "Vzz_axis": "along c", "isotope": "27Al", "quadrupole_coupling_size_MHz": 15.7, "highest_NQR_line_MHz": 4.72}, "C1": {"Vzz_1e21_V_per_m2": 0.29, "asymmetry": 0.0}, "C2": {"Vzz_1e21_V_per_m2": 0.49, "asymmetry": 0.0}}}, "ground_state": {"method": "r²SCAN", "program": "dft", "energy_above_hull_meV_per_atom": 0, "magnetic_order": "none"}, "notes_on_the_results": {"notes": ["By Löwdin's projections, Al's p orbital along the axis of Vzz holds 1.06 electrons, and the two across it 0.69 each on average. These counts move charge from anions to cations, so they compare only between sites with like neighbours, and to about 0.03 electron. They can explain a change of tens of percent in a gradient, but no smaller one.", "At Ti1, Ti2, Ti3, C1 and C2, a coarser mesh of k-points may change the gradient by up to a quarter, or by 0.04 × 10²¹ V/m² where it is small."]}, "run_times": {"this_property": ["r²SCAN single point with electric field gradients, 2 runs (10 atoms): 4 s (1,728 k-points) and 8 s (3,136 k-points) on 16 vCPUs (AMD EPYC).", "r²SCAN single point (10 atoms, 676 k-points): 11 s on 4 vCPUs (AMD EPYC).", "Together these used 3.9 vCPU-minutes."]}}